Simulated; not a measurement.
{"formula": "BiOI", "space_group": "P4/nmm", "property": "the optical frequencies, with the atoms that move in each", "method": {"name": "lattice dynamics at Γ, starting from the crystal as relaxed in revPBE", "program": "our DFT code", "run_in": "revPBE", "as_run": ["Our DFT code calculated the vibrations at Γ by perturbation theory in revPBE, for the relaxed crystal."], "in_general": "The harmonic frequencies at the zone centre of the primitive cell are calculated in the ground state's own method and magnetic order, for a metal or an insulator. They leave out the longitudinal shift, anharmonicity and the rest of the zone, so they can't show that a crystal is stable. Against 15 or more crystals' measurements, r²SCAN's and HSE06's highest frequency was typically 2 or 3% off, more if soft. Our DFT code gives the force constants, or VASP the forces on displaced atoms, from which our own scripts take them. The scripts impose the crystal's symmetry and the acoustic sum rule, and find the modes."}, "notes": ["Our DFT code calculated the vibrations at Γ by perturbation theory in revPBE, for the relaxed crystal."], "caution": "Some of these results are doubtful; see the notes after them.", "values": {"lowest_optical_vibration_at_Γ_in_cm⁻¹": 28, "highest_vibration_at_Γ_without_the_longitudinal_shift_in_cm⁻¹": 440}, "structure": {"origin_choice": 2, "cell": {"a": 4.061, "c": 12.343}, "sites": [["Bi", "2c", 0.25, 0.25, 0.1005], ["O", "2a", 0.75, 0.25, 0], ["I", "2c", 0.25, 0.25, 0.7455]], "relaxed_in": "revPBE", "starting_structure": "a measured one from the Crystallography Open Database"}, "notes_on_the_results": {"notes": ["Optical vibrations at Γ in cm⁻¹, each with the element that has the largest share of its kinetic energy: 28 (×2, 61% I), 33 (×2, 71% I), 57 (×2, 71% Bi), 74 (94% I), 96 (64% I), 144 (94% Bi), 220 (×2, 95% O), 333 (100% O), 373 (×2, 100% O), 440 (94% O). In a polar crystal these are the transverse frequencies.", "Each element's frequency in cm⁻¹, if one of its atoms moved in every primitive cell, all in step, with the other atoms held, as a root mean square over sites and directions: Bi 84, O 332 and I 57. The root mean square of all the frequencies at Γ, with the three acoustic ones as zero, is 201 cm⁻¹."], "on_the_method": {"caveats": ["Its layers, chains or molecules are all but unbound in this functional, so its volume probably depends on where the relaxation stopped."]}}, "run_times": {"this_calculation": ["Our DFT code, revPBE DFPT Γ-point phonons with their ground state (6 atoms, 100 k-points): 66 s on 4 vCPUs (Intel Xeon)."]}}